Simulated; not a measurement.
{"formula": "CuBr", "space_group": "F-43m", "property": "the electronic permittivity and Born charges in a chosen functional, on the same structure", "method": {"name": "the electrons' response, starting from the crystal as relaxed in r²SCAN", "program": "our DFT code", "settings": {"functional": "pbesol"}, "run_in": "PBEsol", "as_run": ["Our DFT code calculated the response to a field by perturbation theory in PBEsol, on the structure from r²SCAN."], "by_quantity": ["birefringence: PBEsol, on the structure from r²SCAN, of the electrons alone, at long wavelengths; in size", "electronic permittivity: PBEsol, on the structure from r²SCAN", "refractive index: PBEsol, on the structure from r²SCAN, of the electrons alone, at long wavelengths"], "in_general": "Perturbation theory in the chosen functional, with no U, gives the electrons' response to a uniform field, with local fields and exchange and correlation. The structure and magnetic order stay the ground state's, so a difference between functionals is the electrons' alone. Against about 20 crystals' measurements, the mean permittivity in PBEsol was typically 10% high, in r²SCAN 4% high and in HSE06 2% off, more at narrow gaps. Our DFT code, or in a repeat VASP, gives the permittivity and the Born charges, and our own scripts impose the crystal's symmetry and the charges' sum rule, and take square roots for the indices."}, "notes": ["Our DFT code calculated the response to a field by perturbation theory in PBEsol, on the structure from r²SCAN."], "structure": {"cell": {"a": 5.656}, "sites": [["Cu", "4a", 0, 0, 0], ["Br", "4c", 0.25, 0.25, 0.25]], "relaxed_in": "r²SCAN", "starting_structure": "a measured one from the Crystallography Open Database"}, "values": {"electronic_permittivity_in_PBEsol": 6.81, "refractive_index_in_PBEsol": 2.61, "birefringence_in_PBEsol": 0}, "notes_on_the_results": {"notes": ["Electronic permittivity ε∞, with the ions held: 6.81. Well below the gap and above the vibrations, the mean gives a refractive index of 2.610.", "Born charges in e, as means over directions: Cu +1.21, Br −1.21."]}, "run_times": {"this_calculation": ["Our DFT code, PBEsol single point (2 atoms, 8×8×8 k-mesh): 1 s on 4 vCPUs (Intel Xeon).", "Our DFT code, PBEsol DFPT permittivity and Born charges with their ground state (2 atoms, 8×8×8 k-mesh, 10×10×10 non-uniform k-mesh for the field's response in a reduced basis): 29 s on 4 vCPUs (Intel Xeon).", "Together these used 2.0 vCPU-minutes."]}}